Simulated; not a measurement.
{"material": "amorphous SiO₂/largely crystalline HfO₂ with an oxide layer of 50% Po and 50% Th", "family": "dipole layers between amorphous silica and largely crystalline hafnia", "design": {"dopant": "Th", "codopant": "Po", "share": 50}, "added_cations_1e14_per_cm2": {"Po": 3.63, "Th": 3.63}, "method": "Learned potentials made this structure. NEP89 quenched the two films, and PET-MAD relaxed them, and then, with every mass set to 25 u, melted the middle of the stack at 5000 K, held it at 3200 K for 4.5 ps, cooled it to 1400 K in 9 ps and then to 100 K, and relaxed it. r²SCAN at 500 eV (PAW, Γ point, dipole correction) then relaxed it for up to 12 steps, towards 0.12 eV/Å. Atoms tagged 0 stayed where the potentials put them, and those tagged 2 moved as one body. The undoped stacks' and crystalline oxides' values were calculated beforehand in the DFT code, with the same PAW files. A threshold shift is the vacuum step of a blank, which is the same stack with a layer of HfO₂, less this stack's.", "check_against_measurements": "This method missed its check: for six elements, differences between mean shifts were 0.32 V off, where 0.25 was allowed and predicting no change gives 0.44. That supports a large change's direction, and not its size. The other quantities are unchecked. No measured shift was compared for Po. No measured shift was compared for Th.", "limits": "There is no silicon channel, gate metal or fixed charge, and the layer was put at the interface by hand. The potentials have no explicit long-range electrostatics. PET-MAD's energies favour large dipoles more than r²SCAN's do, so it probably exaggerates differences between layers. The slab's free faces can set its gap. The melt's height is fixed by an assumed volume for each oxide, which the added thickness mostly repeats.", "note": "This is one small glass. Its step scatters from glass to glass by 0.6 to 1.2 V, depending on the layer, so only the mean of many is a prediction. A state's shares are as the DFT code divides it among the atoms, and another division would give other shares.", "zero_of_the_shifts": "The blank only adds HfO₂ to HfO₂, which should shift nothing, yet its vacuum step lies 0.26 ± 0.05 V from that of the stack with no layer, for an unknown cause. So the zero of these shifts is unsure by about that much, and those from the blank were mostly more negative than the measured ones.", "threshold_shift_of_all_cells_V": {"mean": -0.834, "standard_error": 0.07, "cells": 127, "mean_from_the_stack_with_no_layer": -0.569}, "r2SCAN": {"vacuum_step_hafnia_less_silica_eV": -0.72, "slab_gap_eV": 3.016, "highest_filled_state_shares": {"O": 0.94, "Si": 0.0, "Hf": 0.05, "Po": 0.0, "Th": 0.01}, "lowest_empty_state_shares": {"O": 0.47, "Si": 0.01, "Hf": 0.04, "Po": 0.46, "Th": 0.01}, "threshold_shift_V": -1.204, "largest_force_left_eV_per_angstrom": 0.105, "dopants": {"Po": {"effective_coordination_number": 3.63, "oxygen_bond_angstrom": 2.091, "share_of_its_oxygens_on_Si": 0.46, "share_of_its_oxygens_on_Hf": 0.38}, "Th": {"effective_coordination_number": 5.96, "oxygen_bond_angstrom": 2.35, "share_of_its_oxygens_on_Si": 0.35, "share_of_its_oxygens_on_Hf": 0.7}}, "Si_O_Si_bridges": 41, "oxygens_on_one_Si": 14, "O_O_bonds": 0}, "structure_from_the_learned_potentials": {"cell_angstrom": [10.5, 10.5, 29.0], "elements": "O O O O O Si O Si O O O O Si O Si O Si O Si O O O O Si O Si Si Si O Si O O O Si O Si Si O Si Si O O Si O O Si O Si O O O O O O O Si Si O O O O Si O O O O O O Si O O Si O O O O Hf O Hf Hf Hf Hf O O O O O O O Hf O O O O O O Hf O Hf Hf O O O O O O Hf O O O O Hf O Hf O O O Hf O Hf O O O O Hf O O O O O Hf Hf Hf O O Hf Hf O O Hf O Hf Hf Hf Po O Th O O O O O O O Th O O O O Po Po O O Th O Po Th O", "tags": "111010001010100110011111111010010001111111010010001100111010000001000010112111222221212221211121221211112122112121212222221122122212111112112112111111111111111111111111", "positions_angstrom": [[3.523, 1.625, 13.926], [2.381, 7.748, 9.668], [5.136, 6.693, 10.142], [7.817, 4.798, 7.785], [8.548, 3.005, 14.559], [1.522, 1.25, 6.034], [5.402, 3.393, 7.528], [4.64, 0.647, 6.165], [6.496, 10.456, 13.092], [2.52, 8.545, 5.214], [3.963, 4.464, 9.597], [1.077, 5.396, 6.515], [4.91, 10.286, 9.096], [9.558, 6.74, 7.746], [8.636, 4.002, 6.628], [9.424, 1.057, 9.081], [6.265, 5.41, 15.723], [3.071, 0.876, 5.92], [10.462, 2.067, 8.387], [6.541, 8.484, 11.326], [2.19, 8.525, 12.391], [7.562, 6.937, 9.296], [0.971, 1.133, 14.566], [10.149, 5.655, 11.411], [9.599, 2.227, 11.492], [2.019, 7.453, 11.214], [8.502, 3.623, 16.095], [1.106, 8.886, 5.931], [5.958, 3.392, 19.464], [4.436, 5.568, 5.533], [0.708, 10.421, 5.471], [0.801, 2.744, 9.636], [4.964, 9.688, 5.531], [10.241, 6.297, 6.326], [1.336, 2.779, 5.428], [6.584, 10.105, 11.535], [4.281, 5.516, 10.799], [7.934, 0.107, 10.872], [1.978, 2.244, 13.916], [9.357, 0.77, 10.689], [4.834, 5.201, 14.933], [9.32, 5.237, 10.047], [2.011, 4.146, 6.061], [10.476, 10.314, 11.305], [1.316, 8.785, 7.558], [4.153, 4.334, 8.012], [1.671, 2.217, 12.267], [5.995, 3.208, 6.004], [0.04, 7.7, 5.548], [4.352, 5.691, 7.154], [0.449, 7.032, 11.194], [5.911, 6.626, 16.697], [7.597, 3.036, 5.898], [9.241, 5.176, 5.659], [3.295, 10.069, 9.219], [0.594, 2.889, 11.239], [6.324, 7.752, 9.888], [9.753, 3.099, 7.37], [5.863, 8.97, 8.911], [5.626, 4.54, 5.139], [3.855, 8.33, 7.453], [4.02, 8.399, 5.823], [4.667, 7.1, 5.087], [5.421, 1.825, 5.399], [1.115, 1.322, 7.579], [9.338, 5.751, 12.791], [2.792, 3.655, 7.414], [5.012, 0.698, 7.749], [2.661, 8.774, 8.475], [3.067, 4.83, 5.019], [6.976, 4.15, 16.511], [8.626, 5.834, 8.714], [6.27, 0.04, 16.105], [2.19, 5.687, 20.402], [2.179, 2.024, 23.98], [1.214, 2.3, 16.882], [4.116, 9.796, 19.725], [3.771, 8.336, 18.29], [7.428, 8.422, 23.553], [2.177, 5.836, 22.458], [0.428, 8.423, 23.556], [0.429, 3.172, 23.555], [7.429, 6.949, 22.165], [6.191, 8.801, 18.951], [0.428, 9.674, 21.971], [1.045, 10.146, 17.635], [0.429, 1.7, 22.165], [5.679, 7.277, 23.979], [0.429, 4.424, 21.972], [2.103, 8.433, 16.945], [9.176, 9.716, 23.926], [8.204, 8.108, 16.213], [5.364, 0.318, 10.604], [9.632, 4.793, 16.147], [9.177, 2.024, 23.979], [9.03, 0.345, 20.438], [3.929, 8.422, 23.556], [7.427, 1.699, 22.165], [3.891, 4.256, 19.737], [5.678, 5.836, 22.457], [2.962, 6.908, 15.778], [0.725, 8.386, 15.237], [5.507, 5.782, 20.296], [3.3, 9.668, 15.669], [2.178, 7.275, 23.981], [9.423, 5.536, 20.352], [5.677, 0.586, 22.455], [9.178, 7.275, 23.98], [0.647, 4.565, 18.56], [9.611, 8.173, 19.364], [3.926, 4.422, 21.974], [0.256, 9.922, 19.669], [7.428, 9.673, 21.969], [2.225, 1.688, 18.552], [3.926, 9.672, 21.972], [5.897, 3.026, 13.901], [2.176, 9.717, 23.929], [2.177, 0.587, 22.456], [0.428, 6.95, 22.166], [9.178, 0.587, 22.454], [5.678, 2.026, 23.98], [5.677, 4.468, 23.931], [0.268, 1.596, 19.195], [8.642, 3.14, 19.8], [7.428, 3.171, 23.556], [3.928, 1.7, 22.166], [7.432, 6.42, 18.684], [3.928, 6.948, 22.169], [7.426, 4.423, 21.972], [2.175, 4.466, 23.932], [7.407, 4.8, 19.876], [9.178, 5.836, 22.456], [8.012, 8.364, 18.202], [0.971, 6.801, 17.435], [5.599, 0.536, 20.315], [10.143, 0.911, 16.611], [5.261, 6.927, 18.506], [9.178, 4.465, 23.929], [1.587, 8.356, 19.626], [0.622, 6.616, 19.449], [5.678, 9.717, 23.928], [0.178, 3.475, 20.088], [7.418, 9.502, 14.698], [3.928, 3.171, 23.556], [4.17, 7.038, 14.14], [2.982, 6.15, 11.535], [7.464, 1.348, 19.21], [5.051, 4.673, 11.951], [6.794, 2.526, 11.533], [8.888, 8.497, 13.617], [8.82, 10.317, 17.93], [0.687, 4.439, 11.605], [2.265, 2.992, 20.149], [3.412, 3.215, 17.92], [9.539, 6.763, 14.952], [9.106, 0.13, 15.086], [7.374, 5.708, 14.557], [2.321, 0.263, 20.209], [5.762, 8.162, 14.486], [4.867, 2.513, 12.223], [7.588, 3.914, 12.999], [1.946, 3.704, 14.593], [3.921, 0.528, 18.124], [0.4, 9.718, 13.407], [3.76, 5.596, 18.257], [4.4, 0.8, 15.987], [2.015, 4.597, 16.692], [8.765, 2.362, 17.087]]}, "structure_after_r2SCAN": {"cell_angstrom": [10.5, 10.5, 29.0], "elements": "O O O O O Si O Si O O O O Si O Si O Si O Si O O O O Si O Si Si Si O Si O O O Si O Si Si O Si Si O O Si O O Si O Si O O O O O O O Si Si O O O O Si O O O O O O Si O O Si O O O O Hf O Hf Hf Hf Hf O O O O O O O Hf O O O O O O Hf O Hf Hf O O O O O O Hf O O O O Hf O Hf O O O Hf O Hf O O O O Hf O O O O O Hf Hf Hf O O Hf Hf O O Hf O Hf Hf Hf Po O Th O O O O O O O Th O O O O Po Po O O Th O Po Th O", "tags": "111010001010100110011111111010010001111111010010001100111010000001000010112111222221212221211121221211112122112121212222221122122212111112112112111111111111111111111111", "positions_angstrom": [[3.543, 1.445, 13.747], [2.348, 7.718, 9.638], [5.103, 6.737, 10.0], [7.817, 4.798, 7.785], [8.426, 2.766, 14.325], [1.522, 1.25, 6.034], [5.402, 3.393, 7.528], [4.64, 0.647, 6.165], [6.435, 10.402, 13.091], [2.52, 8.545, 5.214], [3.94, 4.47, 9.587], [1.077, 5.396, 6.515], [4.909, 10.27, 9.077], [9.558, 6.74, 7.746], [8.636, 4.002, 6.628], [9.373, 1.081, 9.037], [6.002, 5.144, 15.367], [3.071, 0.876, 5.92], [10.462, 2.067, 8.387], [6.504, 8.484, 11.288], [2.212, 8.522, 12.328], [7.582, 6.931, 9.326], [1.01, 0.838, 14.382], [10.184, 5.564, 11.396], [9.572, 2.201, 11.444], [2.044, 7.42, 11.19], [8.223, 3.333, 15.867], [1.106, 8.886, 5.931], [5.775, 3.067, 19.192], [4.436, 5.568, 5.533], [0.708, 10.421, 5.471], [0.803, 2.742, 9.602], [4.964, 9.688, 5.531], [10.241, 6.297, 6.326], [1.336, 2.779, 5.428], [6.529, 10.106, 11.526], [4.335, 5.554, 10.741], [7.895, 0.1, 10.876], [1.982, 1.979, 13.742], [9.317, 0.739, 10.632], [4.584, 5.137, 14.555], [9.36, 5.209, 10.016], [2.011, 4.146, 6.061], [10.446, 10.259, 11.172], [1.316, 8.785, 7.558], [4.153, 4.334, 8.012], [1.679, 2.05, 12.104], [5.995, 3.208, 6.004], [0.04, 7.7, 5.548], [4.352, 5.691, 7.154], [0.477, 6.962, 11.271], [5.685, 6.329, 16.415], [7.597, 3.036, 5.898], [9.241, 5.176, 5.659], [3.29, 10.058, 9.211], [0.591, 2.822, 11.198], [6.327, 7.773, 9.846], [9.753, 3.099, 7.37], [5.9, 8.99, 8.854], [5.626, 4.54, 5.139], [3.855, 8.33, 7.453], [4.02, 8.399, 5.823], [4.667, 7.1, 5.087], [5.421, 1.825, 5.399], [1.115, 1.322, 7.579], [9.328, 5.56, 12.744], [2.792, 3.655, 7.414], [5.012, 0.698, 7.749], [2.661, 8.774, 8.475], [3.067, 4.83, 5.019], [6.679, 3.863, 16.186], [8.626, 5.834, 8.714], [6.244, -0.202, 16.134], [1.925, 5.471, 20.111], [1.965, 1.728, 23.687], [1.04, 2.121, 16.653], [3.972, 9.477, 19.486], [3.612, 8.006, 18.115], [7.214, 8.125, 23.26], [1.963, 5.539, 22.165], [0.214, 8.126, 23.263], [0.215, 2.875, 23.262], [7.215, 6.652, 21.872], [5.985, 8.512, 18.771], [0.214, 9.377, 21.678], [0.977, 9.992, 17.313], [0.215, 1.404, 21.873], [5.465, 6.98, 23.686], [0.215, 4.127, 21.68], [1.812, 8.08, 16.89], [8.962, 9.419, 23.634], [8.049, 7.877, 16.11], [5.307, 0.277, 10.592], [9.315, 4.51, 16.026], [8.963, 1.728, 23.686], [8.819, 0.106, 20.156], [3.715, 8.125, 23.264], [7.213, 1.403, 21.872], [3.776, 3.882, 19.478], [5.464, 5.539, 22.164], [2.754, 6.563, 15.784], [0.617, 8.126, 15.044], [5.328, 5.456, 20.016], [3.33, 9.093, 15.458], [1.964, 6.979, 23.689], [9.186, 5.224, 20.066], [5.463, 0.29, 22.162], [8.964, 6.978, 23.688], [0.457, 4.278, 18.317], [9.352, 7.87, 19.315], [3.712, 4.125, 21.681], [-0.005, 9.672, 19.345], [7.214, 9.376, 21.677], [2.063, 1.367, 18.266], [3.712, 9.375, 21.679], [5.833, 2.998, 13.751], [1.962, 9.42, 23.637], [1.963, 0.29, 22.163], [0.214, 6.653, 21.874], [8.964, 0.29, 22.161], [5.464, 1.729, 23.687], [5.463, 4.171, 23.639], [0.07, 1.314, 18.862], [8.445, 2.848, 19.502], [7.214, 2.875, 23.263], [3.714, 1.403, 21.874], [7.239, 6.139, 18.412], [3.714, 6.652, 21.876], [7.212, 4.126, 21.68], [1.961, 4.17, 23.64], [7.229, 4.5, 19.605], [8.964, 5.54, 22.164], [7.824, 8.09, 18.098], [0.54, 6.472, 17.099], [5.382, 0.283, 20.027], [10.022, 0.72, 16.419], [5.076, 6.605, 18.24], [8.964, 4.168, 23.636], [1.277, 8.058, 18.96], [0.33, 6.264, 19.174], [5.464, 9.421, 23.636], [-0.008, 3.153, 19.814], [7.336, 9.267, 14.589], [3.714, 2.875, 23.264], [3.942, 7.143, 14.217], [3.04, 6.15, 11.518], [7.249, 1.068, 18.914], [5.196, 4.718, 11.804], [6.626, 2.41, 11.382], [8.757, 8.247, 13.522], [8.828, 9.983, 17.75], [0.747, 4.368, 11.575], [2.08, 2.679, 19.862], [3.318, 2.842, 17.656], [9.4, 6.52, 14.948], [9.064, -0.082, 14.879], [7.211, 5.457, 14.294], [2.11, -0.09, 19.895], [5.72, 8.03, 14.364], [4.769, 2.601, 12.111], [7.55, 3.8, 12.814], [1.865, 3.442, 14.398], [3.76, 0.182, 17.812], [0.228, 9.476, 13.27], [3.602, 5.244, 18.038], [4.333, 0.318, 15.789], [1.928, 4.314, 16.482], [8.477, 2.05, 16.834]]}, "run_times": ["melt and quench of 2 cells with the learned potential PET-MAD, 64 runs (168 atoms): 4,283 to 6,099 s each on 4 vCPUs (AMD EPYC).", "r²SCAN relaxation, 128 runs (168 atoms): 510 to 3,477 s each on 16 vCPUs (AMD EPYC, Intel Xeon).", "HSE06 single point, 4 runs (168 atoms): 760 to 1,526 s each on 16 vCPUs (AMD EPYC, Intel Xeon)."]}